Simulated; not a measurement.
{"property": "migration barrier of a dopant or an impurity", "host": "InP", "host_structure": "zinc-blende", "guest": "Sn", "defect": "interstitial Sn", "charge": 0, "unpaired_electrons": 0, "choice_of_charge": "A rough first look in r²SCAN tried the charges +4, +2 and 0. This one was taken as the lowest of those over part of the gap. It needn't be the stable one at a given Fermi level.", "definition": "The highest point of the lowest path that was found on which the guest can travel without end in at least one direction, counted from the defect's lowest form (a form is a relaxed local minimum), at a fixed charge and spin. As for diffusion in equilibrium, the path needn't pass through that form, though a guest that starts there has to get out of it first. The guest may take a host atom's site while that atom stays beside it (within 3.3 Å for the lowest form, unless the path has a lower one, and about 4.7 Å on the way, or 0.3 Å more in the larger cell). It leaves out the energy to form the defect, and any trapping at others.", "method": "Plane-wave PAW DFT in our DFT code, on the host's r²SCAN lattice, with the supercell fixed and all atoms free. Forms were relaxed from many starts and joined by climbing-image elastic bands, in r²SCAN at 420 eV, in 64 sites with 2×2×2 k-points. The search then went on from its low forms and hops in 216 sites with one mean-value k-point. In all it took 132 relaxations and 116 bands in r²SCAN. r²SCAN's barrier is from single points on the deciding structures, at 520 eV with 2×2×2 k-points. HSE06's adds to each of those the change from r²SCAN to HSE06 in the 64-site cell, where both relaxed the forms and the bands. HSE06 had no search of its own. The barrier has no spin polarisation. Single points at 420 eV, with the searches' k-points, then tested the lowest form and the highest saddle against r²SCAN's triplet and, if that lay under 2.5 eV above, against a start with opposite spins. Warnings about magnetism can come from those. There is no zero-point, thermal, spin–orbit or added dispersion term.", "known_errors": "Against measured barriers of interstitials, r²SCAN missed 13 in covalent semiconductors, mostly silicon, by 0.11 eV on average (at worst 0.75 too low); 5 of H, Li and He in TiO₂, SnO₂ and In₂O₃ by 0.42 eV on average (at worst 1.15 too low); and 10 loosely measured ones, most in nitrides, by 0.43 eV on average (at worst 1.15 too low). HSE06 did about as well. None was of a halogen or in HfO₂, ZrO₂ or Al₂O₃, and a measured barrier can include trapping or be along a harder direction. The search can miss a lower form or path. A second one, with other random starts and twice the effort, moved 3 of 97 barriers by over 0.1 eV. VASP, on the same structures, came within 0.02 eV of 18 r²SCAN barriers of closed-shell defects in hosts with a gap, on average, and 0.11 at worst.", "migration_barrier_eV": {"r2SCAN": 0.84, "HSE06": 0.86}, "r2SCAN_barrier_is_for_travel": "in all three dimensions", "directions": {"about": "These are r²SCAN's as relaxed, and those by extent count from form A. Directions and planes are in the conventional cell, and stand for their equivalents, which together may span more dimensions than one path does. All but the lowest had a lighter search, and so are upper bounds.", "r2SCAN_barriers_by_extent_of_travel_eV": {"in all three dimensions": 0.88}, "if_it_never_rests_on_a_host_site": {"r2SCAN_barrier_eV": 0.96, "from_a_form_whose_r2SCAN_energy_is_eV": 0.5, "which_is": "Sn between the sites, with a displaced In atom 3.0 Å from it. Nearest to the guest are 3 P at 2.56 to 2.72 Å and 4 In at 3.04 to 3.18 Å."}}, "path": {"about": "Structures and energies here are r²SCAN's as relaxed, before the final single points, and energies count from form A. A letter stands for all of a form's copies by symmetry, and a hop may be taken either way. Up to five of the lowest forms are listed, with those on the path. Other atoms than those named may lie well off their sites.", "forms": {"A": {"r2SCAN_energy_eV": 0.0, "is": "Sn on a site of P, with a displaced P atom 2.6 Å from it. Nearest to the guest are 1 P at 2.59 Å, 3 In at 2.71 to 2.81 Å and 1 In at 3.08 Å."}, "B": {"r2SCAN_energy_eV": 0.34, "is": "Sn on a site of P, with a displaced P atom 2.7 Å from it. Nearest to the guest are 1 P at 2.70 Å and 4 In at 2.73 to 2.88 Å."}, "C": {"r2SCAN_energy_eV": 0.5, "is": "Sn between the sites, with a displaced In atom 3.0 Å from it. Nearest to the guest are 3 P at 2.56 to 2.72 Å and 4 In at 3.04 to 3.18 Å."}, "D": {"r2SCAN_energy_eV": 0.62, "is": "Sn between the sites. Nearest to the guest are 2 P at 2.57 to 2.59 Å, 1 In at 2.62 Å and 2 In at 3.11 to 3.21 Å."}, "E": {"r2SCAN_energy_eV": 0.72, "is": "Sn between the sites. Nearest to the guest are 1 In at 2.66 Å, 3 P at 2.74 Å and 3 In at 3.26 Å."}}, "hops": [{"hop": 1, "between": ["D", "A"], "largest_moves": "Sn by 2.5 Å, P by 2.5 Å, In by 1.3 Å and In by 1.0 Å", "r2SCAN_energies_along_it_eV": [0.62, 0.66, 0.76, 0.76, 0.76, 0.68, 0.52, 0.47, 0.33, 0.15, 0.03]}, {"hop": 2, "between": ["A", "A"], "largest_moves": "P by 2.4 Å", "r2SCAN_energies_along_it_eV": [0.0, 0.14, 0.33, 0.39, 0.46, 0.66, 0.88, 0.49, 0.32, 0.08, 0.0], "is_the_highest": true}, {"hop": 3, "between": ["A", "A"], "largest_moves": "P by 1.9 Å", "r2SCAN_energies_along_it_eV": [0.0, 0.13, 0.4, 0.87, 0.41, 0.1, 0.0]}], "a_sequence_of_hops_that_repeats": [1, 1, 2, 3], "at_the_highest_saddle": "Nearest to the guest are 1 P at 2.40 Å and 2 In at 2.72 Å."}, "r2SCAN_as_relaxed_by_sites_in_the_supercell_eV": {"64": 0.83, "216": 0.88, "64, for the larger cell's form and saddle": 0.83}, "structures": {"about": "The cells are the host's r²SCAN ones. The atoms are those within 4.5 Å of the guest, in Å from it, as r²SCAN relaxed them. The saddle needn't lie beside the lowest form.", "space_group": "F-43m (216)", "conventional_cell_ang": [[5.907, 0.0, 0.0], [0.0, 5.907, 0.0], [0.0, 0.0, 5.907]], "supercell_ang": [[0.0, -17.722, 0.0], [-17.722, 0.0, 0.0], [0.0, 0.0, -17.722]], "lowest_form": ["Sn 0.00 0.00 0.00", "P -0.42 1.01 -2.35", "In 1.48 1.51 1.71", "In 1.52 -1.77 -1.42", "In -1.78 -1.57 1.51", "In -2.57 1.17 -1.23", "P 2.95 -0.19 -2.89", "P 2.98 2.86 0.16", "P 0.29 2.95 -2.97", "P 2.88 -0.12 3.09", "P -0.09 -3.14 -2.85", "P -0.17 -3.02 2.98", "P -0.10 2.87 3.16", "P 2.94 -3.19 0.13", "P -3.13 -0.14 3.13", "P -3.31 2.93 0.31", "P -3.16 -3.19 0.11"], "highest_saddle": ["Sn 0.00 0.00 0.00", "P 0.01 -0.01 -2.40", "In -1.67 -1.69 1.33", "In 1.69 1.67 1.33", "In -1.79 1.79 -2.03", "In 1.81 -1.81 -2.03", "P 0.03 2.99 2.75", "P -2.99 -0.03 2.75", "P -0.01 -3.01 2.75", "P 3.01 0.01 2.75", "P -3.00 3.00 -0.19", "P 3.02 -3.02 -0.19", "P -3.02 -3.04 -0.33", "P 3.04 3.02 -0.33"]}, "warnings_in_any_run_including_those_set_aside": {"cutoff_below_recommended": "The cutoff of 420 eV is below the recommended 500 eV.", "neb_end_point": "The first end point is at least 0.037 eV higher than another geometry on the same side of the energy maximum, so the barrier from this end point is underestimated.", "barrier_in_doubt": "The path is highest at an end point, so it has no barrier, to the accuracy of force_tolerance.", "lost_moment": "An atom or the cell lost its initial magnetic moment."}, "run_times": ["a first look at one charge, with several r²SCAN relaxations side by side, in our DFT code (65 atoms): 618 s on 16 vCPUs (AMD EPYC).", "a stretch of the search, which is many r²SCAN relaxations and elastic bands, in our DFT code, 6 runs (65 atoms): 3,671 to 6,243 s each on 16 vCPUs (AMD EPYC).", "r²SCAN single point, in our DFT code, 2 runs (65 atoms): 52 to 56 s each on 16 vCPUs (AMD EPYC).", "a stretch of the search, which is many r²SCAN relaxations and elastic bands, in our DFT code, 3 runs (217 atoms): 4,379 to 6,606 s each on 32 vCPUs (AMD EPYC).", "r²SCAN single point, at the higher cutoff and on the finer mesh, in our DFT code, 5 runs (217 atoms): 391 to 439 s each on 16 vCPUs (AMD EPYC).", "relaxations in r²SCAN and then in HSE06, in our DFT code (65 atoms): 253 s on 16 vCPUs (AMD EPYC).", "elastic bands in r²SCAN and then in HSE06, with their ends' relaxations, in our DFT code, 4 runs (65 atoms): 1,471 to 2,117 s each on 16 vCPUs (AMD EPYC).", "HSE06 single point, in our DFT code (65 atoms): 185 s on 16 vCPUs (AMD EPYC).", "r²SCAN single points that test a closed shell against spin-polarised states, in our DFT code (217 atoms): 453 s on 32 vCPUs (AMD EPYC).", "r²SCAN and HSE06 single points that test a closed shell against spin-polarised states, in our DFT code, 2 runs (65 atoms): 1,204 to 1,360 s each on 16 vCPUs (AMD EPYC)."]}